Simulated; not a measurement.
{"formula": "CsCrH2F6", "space_group": "C2/c", "property": "effective masses", "method": {"name": "r²SCAN+U+rVV10 without spin–orbit coupling or phonons, as the bare bands' conductivity masses, averaged over each edge's carriers at 300 K", "program": "The DFT code and BoltzTraP2 26.3.1"}, "notes": ["The layers lie in the bc plane.", "A carrier's mass is the harmonic mean over directions.", "The distance to the next band is the least at one k-point, among the states within 0.1 eV of the edge.", "A density-of-states mass is that of one band with both spins which would hold as many carriers.", "The moments are held in their order, which a real crystal may have lost at 300 K. Another order, even of nearly the same energy, can halve or double a heavy mass.", "Values are capped at 50 mₑ. A heavier mass is only rough, and the interpolation's noise can make it far too light.", "These masses can depend strongly on the U, and with the same U two codes differed by a quarter in one of our tests. Real carriers in such a crystal may hop as small polarons, which are left out.", "Coordinates of k are in the reciprocal axes of the conventional cell.", "The remaining notes are on the crystal's structure and ground state.", "In our tests on five chlorides and bromides, the gap in r²SCAN with a U was up to 1.5 eV too narrow. We have tested no fluoride, whose gap may be several eV too narrow.", "r²SCAN+U+rVV10 can choose the wrong magnetic order, or give one to a crystal that really has none."], "caution": "Some of these results are doubtful; see the notes after them.", "structure": {"cell": {"a": 9.438, "b": 10.636, "c": 5.503, "beta": 97.04}, "sites": [["Cs", "4e", 0, 0.1506, 0.25], ["Cr", "4e", 0, 0.5639, 0.25], ["H", "8f", 0.1515, 0.1861, 0.8085], ["F", "8f", 0.0999, 0.4344, 0.4596], ["F", "8f", 0.1272, 0.3133, 0.8908], ["F", "8f", 0.1516, 0.0992, 0.7559]], "relaxed_in": "r²SCAN+U+rVV10 (U = 1 eV on Cr)", "starting_structure": "a calculated one from the Alexandria database"}, "values": {"electron_mass_mₑ": 20, "electron_masses_by_direction_mₑ": {"at 7° from the normal to the ab plane": 9.4, "along b": 36, "at 7° from a": "over 50"}, "electron_mass_within_layers_mₑ": 16, "electron_density_of_states_mass_mₑ": 11, "effective_density_of_conduction_states_at_300_K_per_cm3": 9.6e+20, "conduction_bottom_at": "near k = (0.27, 0, 0.22)", "distance_to_the_next_conduction_band_of_its_spin_eV": 0.0, "distance_to_the_conduction_bottom_of_the_other_spin_eV": 1.14, "hole_mass_mₑ": 14, "hole_masses_by_direction_mₑ": {"along c": 5.5, "along b": "over 50", "normal to the bc plane": "over 50"}, "hole_mass_within_layers_mₑ": 10, "hole_density_of_states_mass_mₑ": 9.0, "effective_density_of_valence_states_at_300_K_per_cm3": 6.7e+20, "valence_top_at": "Γ", "distance_to_the_next_valence_band_of_its_spin_eV": 0.0, "distance_to_the_valence_top_of_the_other_spin_eV": 2.06}, "ground_state": {"method": "r²SCAN+U+rVV10", "program": "dft", "energy_above_hull_meV_per_atom": 41, "magnetic_order": "ferromagnetic", "kind_of_order_is_decided_in_this_method": false}, "notes_on_the_results": {"notes": ["Electrons, whose edge lies at a point near k = (0.27, 0, 0.22): 9.38 mₑ at 7° from the normal to the ab plane, 35.8 along b and 65 at 7° from a, with a harmonic mean of 20.0. Within the layers the mass runs from 9.88 mₑ along c to 35.8 along b, with a harmonic mean of 15.5. Their density-of-states mass, that of one band with both spins which would hold as many carriers as all their valleys do, is 11.3 mₑ. At the edge's own wavevector, the next band of its spin lies 0.32 eV higher. Among the states within 0.1 eV of the edge, that vertical distance falls to zero. The other spin's edge lies about 1.14 eV higher.", "Holes, whose edge lies at Γ: 5.48 mₑ along c, 69 along b and 86 normal to the bc plane, with a harmonic mean of 14.4. Within the layers the mass runs from 5.48 mₑ along c to 69 along b, with a harmonic mean of 10.2, or 9.87 with the heavier counted as 50. Their density-of-states mass, that of one band with both spins which would hold as many carriers as all their valleys do, is 8.96 mₑ. At the edge's own wavevector, the next band of its spin lies 0.20 eV lower. Among the states within 0.1 eV of the edge, that vertical distance falls to zero. The other spin's edge lies about 2.06 eV lower.", "The remaining notes are on the crystal's structure and ground state.", "The magnetic order is undecided, since the lowest states are too close to rank with confidence."], "on_the_method": {"known_error": "We have no test on magnets or on bands as narrow as its electrons' and holes', whose masses depend strongly on the functional and the U, and whose real carriers often hop as small polarons."}}, "run_times": {"this_property": ["r²SCAN+U+rVV10 single point with band energies, 6 runs (20 atoms, 168 k-points, spin-polarised): from 16 s (bands at 1 k-point) to 95 s (bands at 266 k-points) on 16 vCPUs (Intel Xeon), summing to 5.5 min.", "BoltzTraP2, band interpolation and Boltzmann transport (20 atoms, 6 bands, 583 irreducible k-points): 7 s on 4 vCPUs (AMD EPYC).", "Together these used 89 vCPU-minutes."]}}